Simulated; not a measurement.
{"material": "amorphous Hf₅₈Si₄₂ oxynitride with 6% N", "family": "amorphous high-κ oxides", "design": {"base": "Hf", "second": "Si", "second_percent": 42, "third": null, "third_percent": 0, "fourth": null, "fourth_percent": 0, "nitrogen": 6}, "nominal_atomic_percent": {"Hf": 19.72, "N": 3.96, "O": 62.05, "Si": 14.28}, "method": "One cell of this glass, which learned potentials quenched from the melt and DFT then relaxed. One cell's values scatter about the glass's. Springs kept the hot anions from pairing. So fast a quench leaves more disorder than a real glass has, and the composition may really crystallise or unmix. VASP then calculated the cells in r²SCAN+rVV10 at one k-point, without spin. A cell counts as relaxed if no force is over 0.15 eV/Å. A learned potential proposes how the ions follow a strain or a field, and directions in which it slides are pinned. That can leave one cell's modulus a fifth too high. The moduli are Voigt's averages, an upper bound. Neighbours are counted within 1.32 times the cation's usual distance to its three nearest anions, and their means are over the cations. The mean bond length averages each kind of bond's median. The formation energy is from the elements' crystals and molecules, whose runs had their own cutoff and k-meshes, with no correction. The electrons' responses are plain r²SCAN's. The spectrum is of independent electrons on a finer mesh, with the empty bands raised by HSE06's shift. Tauc's line is fitted where α is 30,000 to 200,000 per cm, and no gap is given where it ends well below the cells' lowest transitions. The index is at 633 nm, from ε∞ in a finite field, with that spectrum's dispersion.", "check_against_measurements": {"summary": "Against measurements on dense films and bulk glasses of oxides and oxynitrides, this method's mean error, and its root-mean-square error in a change, were: density 1% low and 5% (45 cases); Young's modulus 18% low and 21% (29 cases); index 1% high and 3% (34 cases); dielectric constant κ 3% low and 37% (76 cases); Tauc gap 13% low and 23% (31 cases, and 1 with no value). Over amorphous materials of all sorts, they were 1% high and 2% for 50 bond lengths, and 1% high and 13% for 53 coordination numbers. No formation energy or thermal conductivity was compared.", "properties": {"density": {"bar": "met", "least_change_taken_as_resolved": "12%"}, "Young's modulus": {"bar": "missed, with an error in a change of 21% (23% among films), against a bar of 11% and 64% for predicting no change", "least_change_taken_as_resolved": "26%"}, "refractive index": {"bar": "missed, with an error in a change of 4.1% among films, against a bar of 3.5% and 19% for predicting no change", "least_change_taken_as_resolved": "7%"}, "dielectric constant κ": {"bar": "missed, with an error in a change of 37% (45% among films), against a bar of 15% and 90% for predicting no change", "least_change_taken_as_resolved": "57%"}, "Tauc gap": {"bar": "missed, with an error in a change of 23%, against a bar of 9% and 39% for predicting no change", "least_change_taken_as_resolved": "26%"}, "mean bond length": {"bar": "missed, with an error in a change of 2.7% among films, against a bar of 2% and 22% for predicting no change", "least_change_taken_as_resolved": "4%"}, "mean coordination number": {"bar": "missed, with an error in a change of 13% (15% among films), against a bar of 10% and 69% for predicting no change", "least_change_taken_as_resolved": "17%"}}}, "atoms_in_the_cell": {"Hf": 20, "N": 4, "O": 64, "Si": 15}, "density_g_per_cm3": 6.303, "youngs_modulus_gpa": 126.162, "mean_coordination": 5.257, "mean_bond_length_angstrom": 1.959, "formation_energy_ev_per_atom": -3.241, "static_dielectric_constant": 10.389, "refractive_index": 1.863, "tauc_gap_ev": 5.312, "bulk_modulus_gpa": 89.972, "shear_modulus_gpa": 49.816, "electronic_dielectric_constant": 3.385, "hse06_gap_between_levels_at_gamma_ev": 4.417, "failures": [], "structure_from_the_learned_potential": {"cubic_cell_side_angstrom": 11.035, "positions_angstrom": {"Hf": [[6.307, 9.63, 8.2], [7.762, 10.842, 0.179], [3.911, 6.055, 2.116], [1.813, 4.728, 10.009], [10.002, 1.494, 5.767], [1.036, 8.793, 6.242], [5.609, 10.731, 2.728], [5.75, 6.213, 10.358], [7.57, 9.534, 5.139], [0.057, 4.499, 3.647], [6.804, 1.602, 6.02], [5.537, 2.908, 1.531], [4.385, 8.378, 4.992], [4.872, 1.303, 9.162], [7.602, 4.505, 7.502], [4.557, 9.187, 10.926], [3.364, 2.478, 3.908], [7.342, 7.731, 2.222], [2.43, 9.631, 2.884], [2.838, 6.175, 7.44]], "N": [[10.475, 1.125, 3.615], [1.126, 5.523, 5.59], [3.209, 8.169, 6.986], [2.512, 7.688, 2.281]], "O": [[0.078, 3.239, 5.556], [8.455, 2.784, 6.142], [3.375, 1.027, 10.521], [9.875, 5.655, 7.41], [3.945, 4.037, 2.833], [6.177, 8.917, 3.635], [0.045, 1.267, 7.426], [4.662, 7.379, 0.735], [9.24, 7.884, 1.974], [6.793, 3.261, 3.022], [3.395, 5.804, 9.29], [8.342, 3.609, 9.139], [1.18, 0.986, 1.276], [8.834, 9.961, 3.61], [7.199, 5.436, 5.746], [2.633, 3.132, 5.794], [0.325, 6.032, 2.527], [8.002, 7.593, 4.417], [0.393, 7.973, 0.637], [5.609, 8.157, 9.393], [4.503, 1.525, 2.589], [0.197, 9.624, 2.656], [0.879, 0.455, 9.828], [2.941, 9.009, 9.753], [5.023, 4.784, 0.679], [9.584, 10.083, 0.612], [10.987, 10.292, 5.299], [2.119, 0.753, 3.615], [7.731, 5.604, 2.99], [4.85, 2.384, 5.355], [6.058, 3.291, 7.17], [10.47, 7.725, 5.8], [6.623, 9.411, 1.247], [3.916, 10.114, 1.549], [6.076, 2.552, 10.347], [2.107, 5.683, 0.754], [9.617, 5.502, 4.831], [3.848, 2.521, 7.997], [7.167, 6.686, 0.55], [6.469, 0.275, 4.504], [8.449, 0.232, 6.004], [7.708, 3.811, 0.763], [4.648, 6.772, 3.817], [2.171, 8.639, 4.686], [9.521, 3.742, 2.742], [6.608, 5.654, 8.684], [10.467, 9.856, 8.162], [8.544, 1.519, 10.623], [6.391, 0.694, 7.756], [0.892, 7.169, 7.925], [1.354, 3.054, 3.02], [5.822, 9.046, 6.264], [0.029, 5.562, 9.868], [4.134, 4.96, 6.606], [1.62, 2.917, 10.629], [8.112, 8.875, 7.166], [4.027, 10.088, 4.059], [8.07, 9.817, 9.396], [1.578, 4.351, 7.884], [9.541, 7.627, 9.097], [1.773, 10.258, 7.656], [6.65, 0.986, 1.47], [5.836, 10.686, 10.147], [4.311, 10.478, 8.107]], "Si": [[1.806, 1.336, 10.835], [8.048, 6.024, 4.579], [4.389, 3.34, 6.685], [1.267, 6.897, 1.52], [10.624, 6.153, 5.992], [1.334, 3.962, 6.311], [7.744, 2.876, 10.402], [0.88, 1.475, 2.817], [10.615, 6.507, 8.673], [9.104, 9.034, 8.44], [0.49, 0.055, 8.343], [8.013, 4.071, 2.357], [10.309, 8.896, 1.378], [10.325, 10.479, 3.797], [3.13, 9.383, 8.194]]}}, "structure_relaxed_by_dft": {"cubic_cell_side_angstrom": 11.014, "positions_angstrom": {"Hf": [[6.286, 9.609, 8.177], [7.747, 10.824, 0.172], [3.906, 6.039, 2.109], [1.803, 4.702, 9.999], [9.989, 1.486, 5.765], [1.037, 8.783, 6.225], [5.594, 10.719, 2.725], [5.74, 6.201, 10.328], [7.547, 9.515, 5.129], [0.055, 4.471, 3.635], [6.792, 1.607, 6.003], [5.521, 2.887, 1.509], [4.377, 8.364, 4.973], [4.88, 1.308, 9.134], [7.605, 4.497, 7.482], [4.571, 9.174, 10.921], [3.354, 2.476, 3.9], [7.294, 7.703, 2.197], [2.421, 9.628, 2.874], [2.85, 6.175, 7.442]], "N": [[10.436, 1.125, 3.593], [1.118, 5.517, 5.578], [3.21, 8.164, 6.986], [2.51, 7.683, 2.266]], "O": [[0.084, 3.224, 5.537], [8.448, 2.789, 6.133], [3.395, 1.058, 10.517], [9.849, 5.651, 7.39], [3.92, 4.028, 2.815], [6.141, 8.898, 3.626], [0.052, 1.281, 7.427], [4.715, 7.375, 0.778], [9.199, 7.859, 1.982], [6.763, 3.244, 3.02], [3.393, 5.779, 9.288], [8.366, 3.625, 9.12], [1.232, 0.925, 1.302], [8.803, 9.935, 3.598], [7.178, 5.409, 5.725], [2.637, 3.144, 5.784], [0.331, 6.005, 2.522], [7.965, 7.578, 4.403], [0.374, 7.94, 0.624], [5.583, 8.134, 9.372], [4.491, 1.518, 2.596], [0.189, 9.59, 2.655], [0.897, 0.436, 9.827], [2.94, 9.004, 9.753], [5.008, 4.764, 0.66], [9.562, 10.057, 0.612], [10.96, 10.29, 5.292], [2.103, 0.752, 3.652], [7.698, 5.584, 2.972], [4.844, 2.381, 5.346], [6.052, 3.279, 7.169], [10.44, 7.727, 5.784], [6.604, 9.401, 1.236], [3.902, 10.111, 1.544], [6.087, 2.552, 10.305], [2.115, 5.674, 0.745], [9.593, 5.499, 4.804], [3.832, 2.529, 7.989], [7.188, 6.661, 0.513], [6.457, 0.279, 4.492], [8.431, 0.235, 5.989], [7.691, 3.789, 0.761], [4.652, 6.747, 3.807], [2.177, 8.622, 4.677], [9.495, 3.719, 2.746], [6.591, 5.645, 8.647], [10.442, 9.849, 8.153], [8.546, 1.508, 10.581], [6.385, 0.685, 7.737], [0.89, 7.163, 7.905], [1.354, 3.042, 2.994], [5.802, 9.048, 6.246], [0.029, 5.547, 9.859], [4.136, 4.965, 6.591], [1.583, 2.902, 10.653], [8.096, 8.859, 7.145], [4.016, 10.08, 4.049], [8.043, 9.794, 9.38], [1.564, 4.348, 7.879], [9.523, 7.616, 9.086], [1.767, 10.243, 7.642], [6.63, 0.993, 1.455], [5.829, 10.668, 10.123], [4.3, 10.47, 8.105]], "Si": [[1.819, 1.324, 10.834], [8.021, 6.009, 4.556], [4.38, 3.342, 6.672], [1.268, 6.883, 1.516], [10.596, 6.152, 5.967], [1.328, 3.964, 6.303], [7.753, 2.874, 10.37], [0.876, 1.461, 2.823], [10.595, 6.494, 8.661], [9.085, 9.018, 8.425], [0.493, 0.06, 8.339], [7.989, 4.049, 2.353], [10.274, 8.86, 1.378], [10.292, 10.458, 3.784], [3.121, 9.373, 8.191]]}}, "run_times": ["melt and quench on the learned potential PET-MAD-S 1.6 (with VASP's single points, to correct its pressure), 6 runs (97 to 103 atoms): 8,288 to 8,745 s each on 4 vCPUs (AMD EPYC).", "r²SCAN+rVV10 relaxation in VASP, 6 runs (97 to 103 atoms): 255 to 642 s each on 16 vCPUs (AMD EPYC, Intel Xeon).", "r²SCAN response to a field in VASP, 4 runs (100 to 103 atoms): 965 to 2,135 s each on 16 vCPUs (AMD EPYC, Intel Xeon).", "r²SCAN+rVV10 force constants in VASP, 4 runs (100 to 103 atoms): 779 to 1,253 s each on 16 vCPUs (AMD EPYC).", "r²SCAN+rVV10 elastic constants in VASP, 6 runs (97 to 103 atoms): 756 to 2,100 s each on 16 vCPUs (AMD EPYC, Intel Xeon).", "HSE06 levels in VASP, 4 runs (100 to 103 atoms): 124 to 322 s each on 16 vCPUs (Intel Xeon).", "r²SCAN optical spectrum in VASP, 4 runs (100 to 103 atoms): 471 to 1,011 s each on 16 vCPUs (AMD EPYC, Intel Xeon)."]}